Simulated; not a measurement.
{"formula": "TiVO4", "space_group": "Pmn2_1", "property": "orbital make-up of the electronic states", "method": {"name": "r²SCAN+U (U = 1.4 eV on Ti and 1 eV on V), with Löwdin's projections of the states", "program": "our DFT code", "known_error": "In our tests on eleven compounds of Cr to Ni, VASP's U, which acts on other orbitals than our DFT code's, gave the d states 1 to 9 points more of the valence edge, in one made the lowest empty state another band's, and moved the d states' centre up by up to 0.4 eV and the anion's p down by up to 0.6 in the five where those were compared, while another choice of orbitals often changes a share by 10 to 60% of itself."}, "notes": ["Our DFT code projects the states on free atoms' orbitals, made orthogonal by Löwdin's method, and our own script averages over energy, so counts and shares are approximate.", "A shell's centre is the mean energy of the middle 80% of its filled states, over all its element's atoms, and its marks are the means around their 10% and 90% points. Its count includes its share of the bonds, so a formally empty shell has one too.", "What a shell has below the lowest energy that is counted, as in the 2s bands of N, O and F, is left out, so its count can be short.", "Energies are from the valence-band top, and states are counted down to −12 eV. A shell may have gaps between its marks, so its centre is a mean and needn't be a level. Weight in a distant band can pull a mark far out, and the centre too.", "The U lowers the filled states of the shell that it acts on and raises the empty ones, so these figures depend on its size.", "The shares of the highest filled and the lowest empty state are means over any states that are degenerate with them. Those within 0.3 eV can differ, since a flatter band nearby can outweigh that state.", "The rest of the states lies in shells that aren't named, such as most elements' outer s, or in no orbital, as between the atoms. Most metals' empty p shells aren't projected on, so their neighbours' counts and shares take in part of that weight.", "The remaining notes are on the crystal's structure and ground state.", "r²SCAN+U can choose the wrong magnetic order, or give one to a crystal that really has none.", "A U can give moments to a compound with one d electron that really has none, as it does the metal SrVO₃, and VO₂, whose ions really pair."], "caution": "The crystal's structure or ground state is in some doubt; see the notes after the results.", "structure": {"cell": {"a": 3.829, "b": 3.695, "c": 9.579}, "sites": [["Ti", "2a", 0, 0.2391, 0], ["V", "2a", 0, 0.7019, 0.263], ["O", "2a", 0, 0.2452, 0.2231], ["O", "2a", 0, 0.2488, 0.8012], ["O", "2a", 0, 0.7435, 0.0525], ["O", "2a", 0, 0.7502, 0.4612]], "relaxed_in": "r²SCAN+U (U = 1.4 eV on Ti and 1 eV on V)", "starting_structure": "a calculated one from the Alexandria database"}, "values": {"filled_shells": {"Ti 3d": {"electrons_per_atom": 1.9, "centre_eV": -4.71, "lower_mark_eV": -6.1, "upper_mark_eV": -2.7}, "V 3d": {"electrons_per_atom": 2.9, "centre_eV": -3.81, "lower_mark_eV": -6.2, "upper_mark_eV": -0.3}, "O 2p": {"electrons_per_atom": 4.9, "centre_eV": -3.99, "lower_mark_eV": -6.0, "upper_mark_eV": -2.1}}, "shares_within_0.3_eV_of_the_valence_band_top_percent": {"V 3d": 68, "O 2p": 26, "Ti 3d": 4, "the rest": 2}, "shares_within_0.3_eV_of_the_conduction_band_bottom_percent": {"V 3d": 76, "O 2p": 14, "Ti 3d": 8, "the rest": 3}, "shares_of_the_highest_filled_state_percent": {"V 3d": 63, "O 2p": 32, "Ti 3d": 3, "the rest": 2}, "shares_of_the_lowest_empty_state_percent": {"V 3d": 81, "O 2p": 12, "Ti 3d": 5, "the rest": 2}, "other_spins_edge_below_the_valence_band_top_eV": 1.54, "other_spins_edge_above_the_conduction_band_bottom_eV": 0.41, "top_and_bottom_have_opposite_spins": false}, "ground_state": {"method": "r²SCAN+U", "program": "our DFT code", "energy_above_hull_meV_per_atom": 25, "magnetic_order": "ferromagnetic", "kind_of_order_is_decided_in_this_method": false}, "notes_on_the_results": {"notes": ["The remaining notes are on the crystal's structure and ground state.", "Another structure of this formula, one from Alexandria in space group C2/m, lies 23 meV per atom below the crystal.", "The magnetic order is undecided, since the lowest states are too close to rank with confidence.", "The gap depends on the order: in r²SCAN+U and on the same k-points, another state, with opposed spins and no net moment, has a gap that is 0.06 eV wider.", "The electrons with a U may settle in several states, and this is the lowest that a search found in this cell."]}, "run_times": {"this_property": ["Our DFT code, r²SCAN+U single point with density of states (12 atoms, 192 k-points, 1,350-point k-mesh for the density of states, spin-polarised): 59 s on 16 vCPUs (AMD EPYC)."]}}